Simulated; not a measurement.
{"formula": "Rb2AgCrSe4", "space_group": "Fddd", "property": "relaxed structure and formation energy", "method": {"name": "r²SCAN+rVV10", "program": "dft"}, "notes": ["A learned potential took the relaxation's first steps, and DFT finished it. No distortion of lower symmetry was looked for, except any that an order of spins or orbitals brings, so the crystal may be unstable against one.", "The hull is built from a list of measured and predicted phases of these elements, in the same method. Most of those were relaxed by a learned potential and then loosely by DFT, which in a few left the potential's cell as it was.", "In our tests the cohesive energies of 22 transition metals missed by 0.4 eV per atom on average, and a compound carries its elements' errors in proportion.", "The states at the Fermi level are averaged over about 0.1 eV.", "The formation energy is relative to bcc Rb, fcc Ag, antiferromagnetic bcc Cr and trigonal Se.", "Our list of phases has no other structure of this formula, so none was compared.", "Without a U, r²SCAN+rVV10 can turn an insulating sulfide or selenide with moments into a metal, as r²SCAN did GaV₄S₈ in our tests, though most such metals had no gap in HSE06 either.", "r²SCAN+rVV10 can give a metal moments that are too large, or that the real one lacks, and can choose the wrong order."], "caution": "Some of these results are doubtful; see the notes after them.", "structure": {"origin_choice": 2, "cell": {"a": 6.088, "b": 13.247, "c": 23.617}, "sites": [["Rb", "16g", 0.125, 0.125, 0.4437], ["Ag", "8a", 0.125, 0.125, 0.125], ["Cr", "8b", 0.125, 0.125, 0.625], ["Se", "32h", 0.0839, 0.2737, 0.932]], "relaxed_in": "r²SCAN+rVV10", "before_relaxation": {"source": "a calculated one, made by putting other elements into a structure from the Materials Project or the Crystallography Open Database and relaxing it with the learned potential PET-OMat", "space_group": "Fddd", "origin_choice": 2, "cell": {"a": 6.158, "b": 13.943, "c": 24.088}, "sites": [["Rb", "16g", 0.125, 0.125, 0.4432], ["Ag", "8a", 0.125, 0.125, 0.125], ["Cr", "8b", 0.125, 0.125, 0.625], ["Se", "32h", 0.0801, 0.2775, 0.9309]]}}, "values": {"formation_energy_eV_per_atom": -0.798, "energy_above_hull_meV_per_atom": 96, "cohesive_energy_eV_per_atom": 3.22, "band_gap_eV": 0.0, "states_at_fermi_level_per_eV_per_atom": 0.43, "unenhanced_sommerfeld_coefficient_mJ_per_K2_per_mol_of_atoms": 1.01, "density_g_per_cm3": 4.51, "volume_Å3_per_atom": 29.76, "magnetic_order": "ferromagnetic", "kind_of_order_is_decided_in_this_method": false, "net_moment_μB_per_formula_unit": 1.0, "dimensions_of_bonding": 3, "is_polar": false, "nearest_neighbours_Å": {"Cr–Se": 2.29, "Ag–Se": 2.6, "Rb–Se": 3.43}, "neighbours": {"Rb": "8 Se at 3.43 to 3.85 Å", "Ag": "4 Se at 2.60 Å and 2 Cr at 3.04 Å [AgSe₄ tetrahedron, angles 94 to 118°]", "Cr": "4 Se at 2.29 Å and 2 Ag at 3.04 Å [CrSe₄ tetrahedron]", "Se": "1 Cr at 2.29 Å, 1 Ag at 2.60 Å (Cr–Se–Ag 77°) and 4 Rb at 3.43 to 3.85 Å"}, "shortest_distances_of_other_pairs_Å": {"Rb–Ag": 3.99, "Rb–Cr": 3.99}, "lowest_mixture_of_other_formulas": [{"formula": "Rb2Se3", "space_group": "Cmc2_1", "share_of_atoms": 0.312, "formation_energy_eV_per_atom": -0.967, "structure_is_from": "the Materials Project"}, {"formula": "RbCr3Se5", "space_group": "C2/m", "share_of_atoms": 0.281, "formation_energy_eV_per_atom": -1.002, "structure_is_by_analogy": true}, {"formula": "Rb2Ag4Se3", "space_group": "C2/m", "share_of_atoms": 0.281, "formation_energy_eV_per_atom": -0.612, "structure_is_by_analogy": true}, {"formula": "RbCrSe2", "space_group": "R-3m", "share_of_atoms": 0.125, "formation_energy_eV_per_atom": -1.104, "structure_is_by_analogy": true}], "energy_above_that_mixture_meV_per_atom": 96}, "notes_on_the_results": {"notes": ["Through its 4 Se, Ag shares edges with 2 Cr. Through its 4 Se, Cr shares edges with 2 Ag. That count leaves out Rb.", "The magnetic order is undecided, since the lowest states are too close to rank with confidence."], "on_the_method": {"known_error": "On compounds with a large volume per atom in our tests, it missed measured formation enthalpies by 0.06 eV per atom and volumes by 1.7% on average. Its competing phases and elements may have used any of our builds. Put on one zero, their energies agreed within 0.13 meV per atom in nine of ten, but about one magnetic run in fifty ended in another state."}}, "run_times": {"relaxation_and_ground_state": ["The learned potential PET-OMat, first guess at the structure, which DFT may not use (16 atoms): 10 s on 4 vCPUs (AMD EPYC).", "r²SCAN+rVV10 single point, 14 runs: from 15 s (16 atoms, 80 k-points, light settings) to 2.6 min (32 atoms, 40 k-points, spin-polarised, light settings) on 4 vCPUs, summing to 15 min.", "r²SCAN+rVV10 single point, 2 runs (32 atoms, 48 k-points, spin-polarised, light settings): 5 s each on one H100 GPU.", "r²SCAN+rVV10 single point, 3 runs (32 atoms, spin-polarised): from 50 s (120 k-points) to 1.7 min (48 k-points, light settings) on 16 vCPUs, summing to 3.5 min.", "r²SCAN+rVV10 relaxation (16 atoms, 80 k-points, spin-polarised, 6 steps): 1.9 min on 4 vCPUs (Intel Xeon 6975P-C).", "r²SCAN+rVV10 single point with band energies (16 atoms, 240 k-points, bands at 130 k-points, spin-polarised): 5 s on one H100 GPU.", "r²SCAN+rVV10 single point with band energies (16 atoms, 240 k-points, bands at 23 k-points, spin-polarised): 2.0 min on 4 vCPUs (Intel Xeon Platinum 8488C).", "Together these used 2.2 vCPU-hours and 15 s of an H100."]}}